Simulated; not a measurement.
{"formula": "Na3Sn2ClF6", "space_group": "R-3c", "property": "relaxed structure and ground state", "method": {"name": "PBEsol", "program": "VASP 6.6.1", "in_general": "The crystal is relaxed with density functional theory in VASP, a plane-wave PAW code, using PBEsol, a GGA functional, with spin. DFT starts from a learned potential's guess (PET-MAD or PET-OMat) where that lies near the starting structure, and from the starting structure too where the guess goes far. A few collinear magnetic orders are tried wherever a moment survives, and the relaxation keeps the starting symmetry unless such an order lowers it. All this is at 0 K, for perfectly ordered crystals, without zero-point energy, spin–orbit coupling, a Hubbard U or long-range dispersion forces. VASP gives the energies, forces and stresses, and our own optimiser moves the atoms and the cell, with the stress corrected for the finite cutoff."}, "values": {"volume_Å3_per_atom": 16.96, "density_g_per_cm3": 3.72, "formation_energy_eV_per_atom": -2.365, "band_gap_eV": 3.14, "least_direct_gap_eV": 3.36, "magnetic_order": "none"}, "structure": {"cell": {"a": 5.725, "c": 43.013}, "sites": [["Na", "6b", 0, 0, 0], ["Na", "12c", 0, 0, 0.1845], ["Sn", "12c", 0, 0, 0.1074], ["Cl", "6a", 0, 0, 0.25], ["F", "36f", 0.0418, 0.4175, 0.3063]], "relaxed_in": "PBEsol", "starting_structure": "a calculated one from the Materials Cloud three-dimensional crystals database, as copied in the data set Massive Atomic Diversity", "before_relaxation": {"space_group": "R-3c", "cell": {"a": 5.726, "c": 43.025}, "sites": [["Na", "6b", 0, 0, 0], ["Na", "12c", 0, 0, 0.1845], ["Sn", "12c", 0, 0, 0.1072], ["Cl", "6a", 0, 0, 0.25], ["F", "36f", 0.0418, 0.4178, 0.3062]]}}, "notes_on_the_results": {"notes": ["Relaxed Na₃Sn₂ClF₆: space group R-3c, 24 atoms in the primitive cell, 16.96 Å³ per atom, 3.72 g/cm³", "Neighbours: Na1 has 6 F at 2.27 Å [NaF₆ octahedron, angles 84 to 96°]. Na2 has 6 F (3 at 2.31 and 3 at 2.48 Å) and 1 Cl at 2.82 Å. Sn has 3 F at 2.09 Å [SnF₃ trigonal pyramid]. Cl has 2 Na at 2.82 Å (180° apart). F has 1 Sn at 2.09 Å and 3 Na (1 at 2.27, 1 at 2.31 and 1 at 2.48 Å). The shortest Na–Sn distance is 3.32 Å, Na–Na 3.39 Å and Sn–Sn 3.90 Å.", "Formation energy: −2.365 eV per atom, from bcc Na (space group Im-3m), white Sn (space group I4_1/amd; PBEsol puts this form 30 meV per atom lower than grey Sn), Cl₂ molecules and F₂ molecules.", "Magnetism: no moments survive from a start with parallel spins.", "Band gap (PBEsol): 3.14 eV, indirect, from the zone-boundary point k = (0, 0.5, 1) to a point near k = (0.32, 0.34, 1). The least direct gap is 3.36 eV, at a point near k = (0.25, 0.37, 1). Here k is in the reciprocal axes of the conventional cell."]}, "run_times": {"this_calculation": ["The learned potential PET-MAD, first guess at the structure, which DFT may not use (24 atoms): 10 s on 4 vCPUs (Intel Xeon).", "VASP, PBEsol single point, 2 runs (24 atoms): 50 s (16 k-points, spin-polarised, light settings) and 82 s (64 k-points) on 32 vCPUs.", "The learned potential PET-OMat, finite-difference Hessian to precondition DFT's relaxation (24 atoms): 9 s on 4 vCPUs (Intel Xeon).", "VASP, PBEsol relaxation (24 atoms, 16 k-points, 4 steps): 2.1 min on 32 vCPUs (AMD EPYC).", "VASP, PBEsol single point with band energies (24 atoms, 32 k-points, bands at 128 k-points): 7.7 min on 32 vCPUs (AMD EPYC).", "Together these used 6.4 vCPU-hours."]}}